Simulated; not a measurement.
{"formula": "Sr2ScZrO6", "space_group": "C2/m", "property": "band gap", "method": {"name": "HSE06, without phonons or spin–orbit coupling", "program": "dft", "known_error": "In our tests HSE06 and r²SCAN disagreed on which magnets are half-metals, as on Co₂MnSi and Co₂FeSi, and we have no test of one spin's gap against measurement."}, "notes": ["HSE06 exaggerates a metal's splitting of the spins, and can make a half-metal of one that really has no such gap, or no moments.", "The calculation keeps the crystal's symmetry, so it could miss a gap that needs orbitals or charges to order, or atoms to pair.", "The remaining notes are on the crystal's structure and ground state.", "r²SCAN can give a metal moments that are too large, or that the real one lacks, and can choose the wrong order."], "caution": "The crystal's structure or ground state is in some doubt; see the notes after the results.", "structure": {"cell": {"a": 10.032, "b": 5.801, "c": 5.831, "beta": 125.38}, "sites": [["Sr", "4i", 0.2504, 0, 0.7594], ["Sc", "2a", 0, 0, 0], ["Zr", "2d", 0, 0.5, 0.5], ["O", "4i", 0.2504, 0, 0.327], ["O", "8j", 0.0416, 0.2502, 0.7912]], "relaxed_in": "r²SCAN", "starting_structure": "a calculated one from the Alexandria database"}, "values": {"band_gap_eV": 0.0, "gap_of_one_spin_eV": 5.92, "sizes_of_the_largest_moments_within_atomic_spheres_μB": {"O": 0.23}}, "ground_state": {"method": "r²SCAN", "program": "dft", "energy_above_hull_meV_per_atom": 87, "band_gap_eV": 0.0, "magnetic_order": "ferromagnetic"}, "notes_on_the_results": {"notes": ["It is a half-metal in HSE06: the majority spin has a gap of 5.92 eV, with the Fermi level about 0.4 eV above the gap's lower edge.", "In r²SCAN it is a half-metal too.", "The remaining notes are on the crystal's structure and ground state.", "The crystal's carriers and moments are those of holes in its anions' p bands. A functional without exact exchange spreads such holes too far, and so can a hybrid on the same symmetric structure. A real crystal would probably trap them, on single anions or in bonds between two, and not be a magnetic metal."]}, "run_times": {"this_property": ["HSE06 single point with band energies (10 atoms, 5×5×5 k-mesh, bands at 12 k-points, spin-polarised): 66 s on 16 vCPUs (AMD EPYC)."]}}